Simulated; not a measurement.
{"formula": "Sc2CoAgGa4", "space_group": "Amm2", "property": "magnetic moments under pressure", "method": {"name": "r²SCAN, from cells of slightly less and more volume with the shape and atoms relaxed, at 0 K", "program": "dft", "known_error": "In our tests of r²SCAN on three strongly magnetic metals, the net moment's fall with pressure was within 12% of the measured one in two of them, but three times too small in YFe₂, and in 29 crystals whose d ln m/d ln V was 1 or more, another meta-GGA found no magnetic order in half, and typically differed by a factor of two in the rest."}, "notes": ["The remaining notes are on the crystal's structure and ground state.", "r²SCAN puts the magnetic metals Cr, Fe and Co too low in energy beside many of their compounds, so one that has been made can seem unstable, most of all where that element is among its competing phases."], "caution": "The crystal's structure or ground state is in some doubt; see the notes after the results.", "structure": {"cell": {"a": 6.475, "b": 4.167, "c": 9.753}, "sites": [["Sc", "2a", 0, 0, 0], ["Sc", "2b", 0.5, 0, 0.1579], ["Co", "2a", 0, 0, 0.2766], ["Ag", "2b", 0.5, 0, 0.8708], ["Ga", "4c", 0.1905, 0, 0.7035], ["Ga", "4c", 0.2857, 0, 0.441]], "relaxed_in": "r²SCAN", "starting_structure": "a calculated one from the Open Quantum Materials Database"}, "values": {"log_moment_slope_with_log_volume": 14.4, "hydrostatic_bulk_modulus_GPa": 104}, "ground_state": {"method": "r²SCAN", "program": "dft", "energy_above_hull_meV_per_atom": 84, "magnetic_order": "antiferromagnetic", "kind_of_order_is_decided_in_this_method": false}, "notes_on_the_results": {"notes": ["With 2% less and more volume (steps of 0.02 in ln V), and the shape and atoms relaxed, in the same magnetic order, the pressure changes by +2.19 and −1.99 GPa, which is a bulk modulus of 104 GPa. Each 1% of volume changes a by 0.33%, b by 0.30% and c by 0.37%.", "The integral of the spin density's size, which is 0.11 μB per atom, changes by −33.33% when squeezed and by +24.26% when stretched, so d ln m/d ln V is 14.40.", "The remaining notes are on the crystal's structure and ground state.", "The magnetic order is undecided, since the lowest states are too close to rank with confidence. Only some starts reach its moments, and DFT often gives such a metal moments that the real one lacks, so this one's may not be real."]}, "run_times": {"this_property": ["r²SCAN relaxation in a fixed cell, 8 runs (16 atoms, 350 k-points, spin-polarised): from 1.9 min (2 steps) to 6.9 min (4 steps) on 16 vCPUs (Intel Xeon), summing to 30 min."]}}